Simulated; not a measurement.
{"formula": "TiPd2Ag", "space_group": "P4/mmm", "property": "Bader charges", "method": {"name": "r²SCAN, with Bader's analysis of the density", "program": "our DFT code", "known_error": "In our tests on over 100 crystals, our DFT code's and VASP's mean charges of an element differed by 0.01 e in the median, and by about 0.3 e at most, in perchlorates, where our DFT code's match a calculation with all the electrons."}, "notes": ["A Bader charge is not an oxidation state: in a salt it's usually smaller, and in an alloy it also counts how the atoms share the space.", "Our own script averages the atoms' charges, and gives any maximum of the density on a bond between two like atoms of a non-metal or metalloid to those atoms.", "Electrons between the atoms, as in an electride, count as an atom's unless the density has a maximum there."], "structure": {"cell": {"a": 3.291, "c": 5.793}, "sites": [["Ti", "1a", 0, 0, 0], ["Pd", "2h", 0.5, 0.5, 0.2373], ["Ag", "1b", 0, 0, 0.5]], "relaxed_in": "r²SCAN", "starting_structure": "a calculated one from the Alexandria database"}, "values": {"mean_charges_e": {"Ti": 1.57, "Pd": -0.74, "Ag": -0.1}, "mean_basin_volumes_Å3": {"Ti": 9.7, "Pd": 18.3, "Ag": 16.4}}, "ground_state": {"method": "r²SCAN", "program": "our DFT code", "energy_above_hull_meV_per_atom": 61, "magnetic_order": "none"}, "run_times": {"this_property": ["Our DFT code, r²SCAN single point with Bader charges (4 atoms, 3,136 k-points): 22 s on 4 vCPUs (AMD EPYC)."]}}